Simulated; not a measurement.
{"formula": "Ge2Sb2Te5", "space_group": "P-3m1", "property": "surface energy and work function", "of": {"face": "(0 1 -1 1)", "termination": "half a plane of Te, with Te at 0.29 Å and Sb at 0.79 Å beneath it as cut"}, "method": {"name": "r²SCAN+rVV10 on a slab", "program": "dft", "known_error": "In our r²SCAN tests, work functions were 0.2 eV too low on average and up to 0.7 (37 faces of 16 crystals), and five elements' mean surface energies within 21% of measurement; compounds' are untested."}, "notes": ["The surface stress is rough: in our test on one face of a metal, it went from 0.8 to 1.9 N/m with the mesh and the thickness.", "Layers, chains or molecules can stay where the learned potential left them, with forces under the limit, so the outer atoms' moves are unsure.", "The cut leaves half of one plane on each side, and a face that ends in a whole plane can have very different values.", "The cut breaks 6.6 Sb–Te (2.99 to 3.16 Å) and 5.3 Ge–Te (2.81 to 3.25 Å) bonds per nm², for the two new faces together.", "The slab is bare and stoichiometric. A learned potential (PET-OMat) chose its cut and starting positions, from which r²SCAN+rVV10 relaxed it, with its middle held. A reconstruction may have been missed, and no other thickness was tried.", "The values leave out spin–orbit coupling."], "caution": "The crystal's structure or ground state is in some doubt; see the notes after the results.", "structure": {"cell": {"a": 4.212, "c": 17.708}, "sites": [["Ge", "2c", 0, 0, 0.3343], ["Sb", "2d", "1/3", "2/3", 0.1138], ["Te", "1a", 0, 0, 0], ["Te", "2d", "1/3", "2/3", 0.4136], ["Te", "2d", "1/3", "2/3", 0.7877]], "relaxed_in": "r²SCAN+rVV10", "starting_structure": "a calculated one from the Materials Project", "slab": {"atoms": 54, "thickness_A": 10.7, "surface_cell": {"a": 8.42, "b": 18.2, "gamma": 96.6}}}, "values": {"surface_energy_J_per_m2": 0.46, "work_function_eV": 4.84, "tensile_surface_stress_averaged_over_directions_N_per_m": 0.6, "outer_atoms_move_out_from_slab_middle_A": {"Te": 0.07}}, "measured": ["Measured on Ge2Sb2Te5 (metastable rock salt, Fm-3m): work function 5.1 eV (film, (111) face, laser photoemission)."], "ground_state": {"method": "r²SCAN+rVV10", "program": "dft", "energy_above_hull_meV_per_atom": 29, "magnetic_order": "none"}, "notes_on_the_results": {"notes": ["Another cut of this face gives 0.43 J/m².", "The remaining notes are on the crystal's structure and ground state.", "Another structure of this formula, one from the Materials Project in space group P-3m1 too but with its atoms arranged differently, lies 5 meV per atom below the crystal.", "The ground state's bands, in r²SCAN+rVV10, touch or overlap only slightly, and that functional can close a real gap.", "Spin–orbit coupling takes the ground state's density of states at the Fermi level from 0.06 to 0.03 per eV per atom."]}, "run_times": {"this_property": ["The learned potential PET-OMat, first guess at the structure, which DFT may not use (9 atoms): 14 s on 4 vCPUs (AMD EPYC).", "The learned potential PET-OMat, screening and relaxations of candidate slabs, 3 runs (at most 112 atoms): from 52 s (1 face) to 4.6 min (14 faces) on 16 vCPUs, summing to 6.5 min.", "r²SCAN+rVV10 relaxation in a fixed cell, 5 runs (cell with vacuum): from 14 s (9 atoms, 81 k-points, 3 steps) to 58 min (54 atoms, 15 k-points, 14 steps) on 16 vCPUs (AMD EPYC), summing to 94 min.", "r²SCAN+rVV10 single point (9 atoms, 169 k-points, cell with vacuum): 16 s on 4 vCPUs (AMD EPYC).", "r²SCAN+rVV10 single point, 8 runs: from 13 s (9 atoms, 676 k-points) to 7.0 min (54 atoms, 21 k-points, cell with vacuum) on 16 vCPUs, summing to 17 min.", "r²SCAN+rVV10 single point (54 atoms, 28 k-points, cell with vacuum): 2.2 min on 32 vCPUs (AMD EPYC).", "r²SCAN+rVV10 single point with band energies (9 atoms, 169 k-points, bands at 16 k-points, cell with vacuum): 8 s on 16 vCPUs (AMD EPYC).", "Together these used 33 vCPU-hours.", "These runs were for 5 cuts of its faces together."]}}